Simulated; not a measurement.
{"formula": "Sr3CaRe2N6", "space_group": "P-3m1", "property": "band gap", "method": {"name": "HSE06, without phonons or spin–orbit coupling, but for the values that name the coupling", "program": "dft", "known_error": "In our tests on 150 semiconductors to which it gave 1 to 4 eV, HSE06 missed the measured gap by 0.3 eV on average, and was up to about 1 eV too narrow in ionic ones."}, "notes": ["The change that spin–orbit coupling makes to the gap is from HSE06 made self-consistent with it.", "In our tests on 16 gaps under 4 eV, HSE06 with the coupling was 0.2 eV narrower than measured on average, and it can be 1 eV narrower in an ionic crystal."], "values": {"band_gap_eV": 2.82, "gap_type": "direct", "valence_top_at": "A", "conduction_bottom_at": "A", "least_direct_gap_eV": 2.82, "band_gap_with_spin_orbit_eV": 2.75, "least_direct_gap_with_spin_orbit_eV": 2.75}, "structure": {"cell": {"a": 6.176, "c": 6.874}, "sites": [["Sr", "1a", 0, 0, 0], ["Sr", "2d", "1/3", "2/3", 0.2826], ["Ca", "1b", 0, 0, 0.5], ["Re", "2d", "1/3", "2/3", 0.7695], ["N", "6i", 0.1693, 0.8307, 0.7287]], "relaxed_in": "r²SCAN", "starting_structure": "a calculated one from the Alexandria database"}, "ground_state": {"method": "r²SCAN", "program": "dft", "energy_above_hull_meV_per_atom": 0, "band_gap_eV": 2.1, "band_gap_with_spin_orbit_eV": 2.05, "magnetic_order": "none"}, "run_times": {"this_property": ["HSE06 single point with band energies (12 atoms, 4×4×4 k-mesh, bands at 2 k-points): 37 s on 16 vCPUs (Intel Xeon).", "HSE06 single point (12 atoms, 18 k-points): 6 s on 16 vCPUs (Intel Xeon).", "HSE06+SOC single point (12 atoms, 18 k-points): 38 s on 16 vCPUs (Intel Xeon).", "Together these used 22 vCPU-minutes."]}}